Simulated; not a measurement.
{"material": "amorphous SiO₂/largely crystalline HfO₂ with an oxide layer of 50% Ce and 50% Y", "family": "dipole layers between amorphous silica and largely crystalline hafnia", "design": {"dopant": "Y", "codopant": "Ce", "share": 50}, "added_cations_1e14_per_cm2": {"Ce": 3.63, "Y": 3.63}, "method": "Learned potentials made this structure. NEP89 quenched the two films, and PET-MAD relaxed them, and then, with every mass set to 25 u, melted the middle of the stack at 5000 K, held it at 3200 K for 4.5 ps, cooled it to 1400 K in 9 ps and then to 100 K, and relaxed it. r²SCAN at 500 eV (PAW, Γ point, dipole correction) then relaxed it for up to 12 steps, towards 0.12 eV/Å. Atoms tagged 0 stayed where the potentials put them, and those tagged 2 moved as one body. The undoped stacks' and crystalline oxides' values were calculated beforehand in the DFT code, with the same PAW files. A threshold shift is the vacuum step of a blank, which is the same stack with a layer of HfO₂, less this stack's.", "check_against_measurements": "This method missed its check: for six elements, differences between mean shifts were 0.32 V off, where 0.25 was allowed and predicting no change gives 0.44. That supports a large change's direction, and not its size. The other quantities are unchecked. No measured shift was compared for Ce. Measured with Y alone, in other stacks: −0.14 V for 0.1 nm of its oxide, and −0.22 V for 0.7 nm (Zheng et al., IEEE Transactions on Electron Devices, 2022).", "limits": "There is no silicon channel, gate metal or fixed charge, and the layer was put at the interface by hand. The potentials have no explicit long-range electrostatics. PET-MAD's energies favour large dipoles more than r²SCAN's do, so it probably exaggerates differences between layers. The slab's free faces can set its gap. The melt's height is fixed by an assumed volume for each oxide, which the added thickness mostly repeats.", "note": "This is one small glass. Its step scatters from glass to glass by 0.6 to 1.2 V, depending on the layer, so only the mean of many is a prediction. A state's shares are as the DFT code divides it among the atoms, and another division would give other shares.", "zero_of_the_shifts": "The blank only adds HfO₂ to HfO₂, which should shift nothing, yet its vacuum step lies 0.26 ± 0.05 V from that of the stack with no layer, for an unknown cause. So the zero of these shifts is unsure by about that much, and those from the blank were mostly more negative than the measured ones.", "threshold_shift_of_all_cells_V": {"mean": -0.413, "standard_error": 0.062, "cells": 125, "mean_from_the_stack_with_no_layer": -0.145}, "r2SCAN": {"vacuum_step_hafnia_less_silica_eV": 0.234, "slab_gap_eV": 0.687, "highest_filled_state_shares": {"Si": 0.0, "O": 0.95, "Hf": 0.05, "Y": 0.0, "Ce": 0.0}, "lowest_empty_state_shares": {"Si": 0.0, "O": 0.04, "Hf": 0.0, "Y": 0.0, "Ce": 0.96}, "threshold_shift_V": -1.762, "largest_force_left_eV_per_angstrom": 0.098, "dopants": {"Ce": {"effective_coordination_number": 4.33, "oxygen_bond_angstrom": 2.182, "share_of_its_oxygens_on_Si": 0.62, "share_of_its_oxygens_on_Hf": 0.25}, "Y": {"effective_coordination_number": 5.42, "oxygen_bond_angstrom": 2.269, "share_of_its_oxygens_on_Si": 0.7, "share_of_its_oxygens_on_Hf": 0.3}}, "Si_O_Si_bridges": 39, "oxygens_on_one_Si": 18, "O_O_bonds": 0}, "structure_from_the_learned_potentials": {"cell_angstrom": [10.5, 10.5, 30.0], "elements": "Si O O O O O O O O O Si O Si O O Si Si Si O O O O Si O O O O O Si O O Si O O O Si Si O O O O O O O O Si O Si O O Si Si Si O Si Si Si Si O O Si O O Si O O O Si O O Si O O O Hf Hf Hf O O Hf Hf O O O O Hf O O O Hf O O Hf O O O Hf O O Hf Hf Hf O Hf O O O O Hf O Hf O O O Hf Hf O O O O Hf O Hf O Hf O O O O Hf O O O O O O O Hf O O O O Hf Hf O O Y O Ce O O O O Ce Y Ce O O Ce O O Y O Y O O", "tags": "1011111110001011000010010010010011111100010010001011111110001100110001112112111111112222111212121212212112212222211121222121221212221121112112221111111111111111111111", "positions_angstrom": [[8.003, 7.163, 11.635], [1.604, 3.578, 8.904], [7.18, 2.801, 13.549], [4.031, 0.793, 18.919], [6.605, 8.089, 11.624], [9.185, 1.462, 9.952], [7.283, 10.363, 12.856], [7.648, 5.804, 12.378], [5.523, 10.441, 11.036], [5.848, 6.997, 9.267], [1.526, 3.075, 7.371], [8.261, 9.441, 5.64], [8.707, 2.285, 13.974], [1.726, 1.472, 7.305], [2.095, 5.621, 15.384], [3.108, 6.194, 14.229], [8.939, 3.014, 6.286], [4.393, 4.19, 7.313], [9.164, 0.213, 7.763], [5.529, 4.785, 6.254], [3.656, 1.592, 10.119], [5.599, 0.946, 6.468], [9.341, 0.075, 6.145], [3.057, 7.782, 14.658], [7.541, 5.536, 7.824], [2.897, 3.779, 6.707], [7.871, 6.158, 15.476], [0.413, 10.182, 5.883], [8.28, 0.438, 9.083], [3.28, 7.683, 8.613], [4.138, 5.215, 8.546], [7.196, 8.347, 6.272], [1.199, 5.572, 10.464], [7.966, 9.78, 10.18], [10.324, 3.476, 10.932], [10.111, 1.898, 11.192], [2.266, 8.713, 9.365], [5.446, 9.683, 17.047], [1.435, 9.415, 8.123], [3.192, 10.084, 6.235], [8.231, 4.339, 5.582], [8.846, 1.023, 15.013], [5.116, 2.912, 8.008], [6.744, 0.899, 8.798], [8.337, 6.817, 10.045], [7.1, 5.345, 6.264], [7.702, 2.66, 7.309], [7.386, 6.855, 8.768], [3.114, 9.652, 10.436], [7.171, 6.848, 5.584], [1.247, 3.997, 10.408], [4.304, 6.607, 9.299], [2.629, 1.826, 11.395], [9.089, 8.14, 12.295], [4.335, 0.137, 9.972], [6.93, 9.652, 11.449], [8.996, 7.211, 15.9], [1.708, 10.411, 6.867], [7.702, 8.119, 7.801], [9.097, 1.572, 5.494], [4.214, 10.199, 16.125], [3.616, 2.555, 20.652], [4.488, 10.1, 8.464], [6.295, 1.896, 7.606], [1.497, 7.972, 10.619], [3.328, 1.129, 12.665], [5.653, 8.899, 6.29], [4.717, 10.113, 6.855], [10.487, 3.394, 6.797], [2.406, 3.432, 11.413], [2.16, 6.582, 11.225], [3.733, 6.479, 10.807], [4.64, 6.026, 24.506], [1.53, 2.675, 15.114], [5.111, 5.989, 19.283], [6.079, 9.529, 22.979], [10.331, 2.575, 19.134], [10.23, 7.627, 14.888], [8.284, 8.716, 16.001], [7.765, 0.772, 20.369], [2.497, 7.736, 20.334], [3.606, 9.464, 20.559], [3.931, 4.273, 18.82], [6.33, 5.987, 20.88], [2.199, 6.028, 24.455], [0.829, 2.528, 22.974], [9.891, 9.528, 24.506], [4.964, 0.779, 22.688], [3.621, 6.0, 20.671], [5.085, 2.554, 19.243], [8.884, 9.59, 20.637], [10.213, 7.778, 22.691], [5.083, 9.418, 19.098], [4.966, 7.777, 22.692], [4.519, 9.884, 14.5], [10.215, 4.279, 22.69], [10.379, 9.542, 19.087], [2.199, 2.529, 24.447], [6.385, 4.28, 18.882], [8.745, 4.277, 24.083], [6.082, 2.528, 22.984], [7.757, 4.277, 20.358], [9.891, 6.028, 24.506], [7.784, 7.829, 20.39], [1.233, 7.696, 18.732], [4.965, 4.277, 22.692], [2.24, 0.776, 22.492], [9.16, 4.289, 18.84], [0.83, 6.029, 22.98], [2.199, 9.532, 24.452], [3.492, 4.276, 24.08], [7.45, 2.531, 24.462], [7.493, 4.274, 22.499], [6.534, 0.901, 18.759], [2.461, 4.287, 20.321], [10.258, 6.048, 19.114], [7.492, 0.784, 22.499], [1.142, 4.351, 18.756], [7.492, 7.778, 22.498], [4.64, 9.527, 24.503], [3.493, 0.776, 24.077], [8.85, 2.498, 20.581], [6.079, 6.027, 22.982], [1.072, 6.041, 20.79], [3.494, 7.776, 24.081], [7.449, 9.532, 24.452], [6.332, 9.572, 20.775], [2.242, 4.28, 22.493], [1.108, 9.501, 20.764], [8.744, 7.778, 24.082], [9.893, 2.527, 24.503], [10.213, 0.778, 22.688], [4.542, 5.522, 14.062], [6.24, 1.272, 15.572], [4.64, 2.526, 24.506], [6.316, 2.516, 20.845], [3.941, 7.663, 18.797], [2.562, 0.764, 20.373], [7.45, 6.029, 24.454], [9.325, 3.673, 14.506], [1.236, 0.861, 18.847], [2.242, 7.778, 22.497], [0.83, 9.528, 22.978], [8.745, 0.778, 24.082], [0.225, 9.648, 17.023], [1.094, 2.581, 20.799], [9.332, 9.467, 13.956], [3.649, 1.232, 16.052], [1.431, 0.884, 16.359], [1.1, 10.015, 14.117], [1.111, 1.192, 11.147], [6.414, 7.706, 18.931], [10.476, 2.452, 17.106], [5.543, 1.235, 13.77], [6.77, 5.066, 14.061], [0.432, 4.174, 15.886], [10.031, 6.373, 16.988], [2.842, 9.483, 16.639], [2.691, 9.348, 13.164], [2.187, 6.442, 12.814], [9.114, 0.71, 18.703], [7.642, 0.164, 16.837], [9.204, 7.866, 18.913], [1.452, 7.794, 16.394], [8.834, 6.042, 20.603], [9.473, 1.637, 12.641]]}, "structure_after_r2SCAN": {"cell_angstrom": [10.5, 10.5, 30.0], "elements": "Si O O O O O O O O O Si O Si O O Si Si Si O O O O Si O O O O O Si O O Si O O O Si Si O O O O O O O O Si O Si O O Si Si Si O Si Si Si Si O O Si O O Si O O O Si O O Si O O O Hf Hf Hf O O Hf Hf O O O O Hf O O O Hf O O Hf O O O Hf O O Hf Hf Hf O Hf O O O O Hf O Hf O O O Hf Hf O O O O Hf O Hf O Hf O O O O Hf O O O O O O O Hf O O O O Hf Hf O O Y O Ce O O O O Ce Y Ce O O Ce O O Y O Y O O", "tags": "1011111110001011000010010010010011111100010010001011111110001100110001112112111111112222111212121212212112212222211121222121221212221121112112221111111111111111111111", "positions_angstrom": [[7.973, 7.161, 11.622], [1.604, 3.578, 8.904], [7.082, 2.755, 13.339], [3.781, 0.908, 18.735], [6.578, 8.091, 11.588], [9.148, 1.512, 9.911], [7.234, 10.37, 12.839], [7.59, 5.795, 12.335], [5.499, 10.442, 11.022], [5.848, 6.997, 9.267], [1.526, 3.075, 7.371], [8.261, 9.441, 5.64], [8.595, 2.299, 13.874], [1.726, 1.472, 7.305], [2.002, 5.676, 15.36], [3.053, 6.193, 14.226], [8.939, 3.014, 6.286], [4.393, 4.19, 7.313], [9.164, 0.213, 7.763], [5.529, 4.785, 6.254], [3.621, 1.583, 10.092], [5.599, 0.946, 6.468], [9.341, 0.075, 6.145], [3.052, 7.791, 14.63], [7.541, 5.536, 7.824], [2.897, 3.779, 6.707], [7.78, 6.199, 15.404], [0.413, 10.182, 5.883], [8.28, 0.438, 9.083], [3.285, 7.686, 8.595], [4.138, 5.215, 8.546], [7.196, 8.347, 6.272], [1.198, 5.572, 10.448], [7.971, 9.79, 10.185], [10.299, 3.503, 10.922], [10.073, 1.924, 11.15], [2.262, 8.704, 9.35], [5.282, 9.799, 16.914], [1.435, 9.415, 8.123], [3.192, 10.084, 6.235], [8.231, 4.339, 5.582], [8.743, 1.074, 14.943], [5.116, 2.912, 8.008], [6.744, 0.899, 8.798], [8.339, 6.818, 10.038], [7.1, 5.345, 6.264], [7.702, 2.66, 7.309], [7.386, 6.855, 8.768], [3.1, 9.637, 10.429], [7.171, 6.848, 5.584], [1.23, 3.999, 10.402], [4.303, 6.61, 9.292], [2.567, 1.805, 11.342], [9.048, 8.15, 12.269], [4.309, 0.132, 9.966], [6.91, 9.655, 11.434], [8.886, 7.277, 15.804], [1.708, 10.411, 6.867], [7.702, 8.119, 7.801], [9.097, 1.572, 5.494], [4.076, 10.312, 15.974], [3.393, 2.669, 20.492], [4.488, 10.1, 8.464], [6.295, 1.896, 7.606], [1.469, 7.968, 10.582], [3.238, 1.079, 12.606], [5.653, 8.899, 6.29], [4.717, 10.113, 6.855], [10.487, 3.394, 6.797], [2.377, 3.413, 11.409], [2.139, 6.594, 11.206], [3.714, 6.496, 10.797], [4.401, 6.149, 24.35], [1.289, 2.792, 14.954], [4.872, 6.107, 19.114], [5.839, 9.652, 22.823], [10.101, 2.692, 18.998], [10.146, 7.667, 14.81], [8.162, 8.771, 15.869], [7.532, 0.894, 20.225], [2.28, 7.859, 20.205], [3.387, 9.589, 20.416], [3.687, 4.386, 18.661], [6.095, 6.103, 20.706], [1.959, 6.151, 24.299], [0.589, 2.651, 22.818], [9.651, 9.65, 24.35], [4.725, 0.902, 22.532], [3.4, 6.122, 20.508], [4.854, 2.669, 19.089], [8.661, 9.709, 20.475], [9.974, 7.901, 22.535], [4.85, 9.537, 18.963], [4.726, 7.9, 22.537], [4.469, 9.898, 14.378], [9.975, 4.402, 22.534], [10.159, 9.65, 18.952], [1.959, 2.651, 24.291], [6.151, 4.394, 18.712], [8.505, 4.399, 23.927], [5.842, 2.65, 22.828], [7.511, 4.393, 20.203], [9.651, 6.15, 24.35], [7.548, 7.946, 20.238], [1.001, 7.836, 18.616], [4.725, 4.399, 22.536], [2.001, 0.898, 22.336], [8.928, 4.405, 18.695], [0.59, 6.152, 22.824], [1.959, 9.654, 24.297], [3.253, 4.398, 23.924], [7.21, 2.653, 24.306], [7.253, 4.396, 22.343], [6.309, 1.034, 18.604], [2.238, 4.403, 20.171], [10.028, 6.155, 19.012], [7.252, 0.906, 22.343], [0.91, 4.466, 18.606], [7.252, 7.9, 22.342], [4.4, 9.65, 24.347], [3.253, 0.899, 23.922], [8.62, 2.61, 20.423], [5.839, 6.149, 22.826], [0.852, 6.158, 20.641], [3.254, 7.899, 23.925], [7.21, 9.654, 24.297], [6.104, 9.7, 20.615], [2.003, 4.402, 22.338], [0.883, 9.625, 20.615], [8.504, 7.9, 23.926], [9.653, 2.649, 24.347], [9.974, 0.9, 22.532], [4.473, 5.49, 14.051], [6.144, 1.398, 15.467], [4.4, 2.648, 24.35], [6.086, 2.641, 20.683], [3.689, 7.793, 18.622], [2.334, 0.885, 20.224], [7.21, 6.152, 24.299], [9.076, 3.744, 14.406], [1.008, 0.965, 18.694], [2.002, 7.9, 22.341], [0.59, 9.651, 22.822], [8.505, 0.9, 23.926], [0.064, 9.741, 16.857], [0.871, 2.697, 20.636], [9.254, 9.523, 13.913], [3.54, 1.332, 15.77], [1.249, 1.008, 16.228], [1.013, 10.053, 14.01], [1.056, 1.198, 11.057], [6.175, 7.833, 18.781], [10.297, 2.57, 16.961], [5.456, 1.281, 13.666], [6.747, 5.025, 14.025], [0.227, 4.305, 15.786], [9.907, 6.453, 16.89], [2.689, 9.608, 16.437], [2.646, 9.346, 13.178], [2.152, 6.482, 12.796], [8.896, 0.813, 18.532], [7.491, 0.232, 16.747], [8.966, 7.976, 18.752], [1.335, 7.875, 16.358], [8.596, 6.16, 20.465], [9.44, 1.644, 12.595]]}, "run_times": ["melt and quench of 2 cells with the learned potential PET-MAD, 64 runs (166 atoms): 2,122 to 6,489 s each on 4 vCPUs (AMD EPYC, Intel Xeon).", "r²SCAN relaxation, 128 runs (166 atoms): 437 to 18,633 s each on 16 vCPUs (AMD EPYC, Intel Xeon).", "HSE06 single point, 4 runs (166 atoms): 492 to 839 s each on 16 vCPUs (AMD EPYC)."]}